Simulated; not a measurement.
{"material": "amorphous SiO₂/largely crystalline HfO₂ with an oxide layer of 75% Ac and 25% Lu", "family": "dipole layers between amorphous silica and largely crystalline hafnia", "design": {"dopant": "Ac", "codopant": "Lu", "share": 25}, "added_cations_1e14_per_cm2": {"Ac": 5.44, "Lu": 1.81}, "method": "Learned potentials made this structure. NEP89 quenched the two films, and PET-MAD relaxed them, and then, with every mass set to 25 u, melted the middle of the stack at 5000 K, held it at 3200 K for 4.5 ps, cooled it to 1400 K in 9 ps and then to 100 K, and relaxed it. r²SCAN at 500 eV (PAW, Γ point, dipole correction) then relaxed it for up to 12 steps, towards 0.12 eV/Å. Atoms tagged 0 stayed where the potentials put them, and those tagged 2 moved as one body. The undoped stacks' and crystalline oxides' values were calculated beforehand in the DFT code, with the same PAW files. A threshold shift is the vacuum step of a blank, which is the same stack with a layer of HfO₂, less this stack's.", "check_against_measurements": "This method missed its check: for six elements, differences between mean shifts were 0.32 V off, where 0.25 was allowed and predicting no change gives 0.44. That supports a large change's direction, and not its size. The other quantities are unchecked. No measured shift was compared for Ac. No measured shift was compared for Lu.", "limits": "There is no silicon channel, gate metal or fixed charge, and the layer was put at the interface by hand. The potentials have no explicit long-range electrostatics. PET-MAD's energies favour large dipoles more than r²SCAN's do, so it probably exaggerates differences between layers. The slab's free faces can set its gap. The melt's height is fixed by an assumed volume for each oxide, which the added thickness mostly repeats.", "note": "This is one small glass. Its step scatters from glass to glass by 0.6 to 1.2 V, depending on the layer, so only the mean of many is a prediction. A state's shares are as the DFT code divides it among the atoms, and another division would give other shares.", "zero_of_the_shifts": "The blank only adds HfO₂ to HfO₂, which should shift nothing, yet its vacuum step lies 0.26 ± 0.05 V from that of the stack with no layer, for an unknown cause. So the zero of these shifts is unsure by about that much, and those from the blank were mostly more negative than the measured ones.", "threshold_shift_of_all_cells_V": {"mean": -0.499, "standard_error": 0.071, "cells": 128, "mean_from_the_stack_with_no_layer": -0.234}, "r2SCAN": {"vacuum_step_hafnia_less_silica_eV": 0.184, "slab_gap_eV": 3.261, "highest_filled_state_shares": {"O": 0.92, "Si": 0.0, "Hf": 0.02, "Ac": 0.04, "Lu": 0.02}, "lowest_empty_state_shares": {"O": 0.69, "Si": 0.3, "Hf": 0.0, "Ac": 0.0, "Lu": 0.0}, "threshold_shift_V": -1.523, "largest_force_left_eV_per_angstrom": 0.113, "dopants": {"Ac": {"effective_coordination_number": 5.43, "oxygen_bond_angstrom": 2.515, "share_of_its_oxygens_on_Si": 0.32, "share_of_its_oxygens_on_Hf": 0.79}, "Lu": {"effective_coordination_number": 5.4, "oxygen_bond_angstrom": 2.204, "share_of_its_oxygens_on_Si": 0.25, "share_of_its_oxygens_on_Hf": 0.83}}, "Si_O_Si_bridges": 42, "oxygens_on_one_Si": 11, "O_O_bonds": 0}, "structure_from_the_learned_potentials": {"cell_angstrom": [10.5, 10.5, 30.0], "elements": "O Si O O O O Si O O O Si O O O Si O O Si O Si O Si O O O Si O Si Si O Si Si O O O O Si O O O O O Si O O O O O Si Si Si Si O O O O O O O O Si O O Si Si Si O O Si O Si O Hf O O O Hf Hf Hf O O O Hf Hf O O O Hf Hf O O Hf O O O O Hf O O Hf Hf Hf O O O O O O Hf O Hf O O O O O Hf O Hf Hf O Hf O Hf O O O O O O Hf O Hf O O O O O Hf Hf O O O O O O O Ac Ac O Lu Lu O Ac O Ac Ac O O O O O Ac O", "tags": "10101111011001011011101010001011110111000010000100101010010000010110110022222221112212211212111112211222112221112121212121212121221122121211121111111111111111111111", "positions_angstrom": [[4.188, 2.184, 13.411], [9.276, 6.598, 8.855], [1.4, 10.163, 10.415], [2.996, 5.014, 5.138], [7.964, 2.869, 10.771], [8.452, 8.7, 11.195], [10.256, 5.517, 12.836], [9.941, 0.07, 12.291], [1.563, 6.036, 6.869], [8.687, 6.215, 10.29], [0.184, 0.606, 10.965], [9.256, 2.443, 7.423], [2.486, 1.594, 8.863], [7.426, 0.476, 11.42], [8.118, 1.306, 7.312], [9.521, 0.826, 9.869], [4.957, 3.631, 15.411], [5.619, 5.34, 8.409], [3.792, 0.687, 11.213], [2.871, 0.197, 10.028], [0.023, 5.504, 14.409], [3.418, 9.474, 7.392], [8.321, 5.995, 16.505], [8.483, 7.932, 8.337], [2.613, 0.055, 13.484], [4.455, 5.193, 5.841], [5.246, 6.572, 5.479], [1.819, 4.564, 6.206], [3.974, 0.668, 12.896], [4.248, 5.209, 7.499], [7.5, 7.144, 17.347], [1.598, 2.929, 9.815], [9.187, 6.798, 12.724], [9.358, 4.282, 12.324], [0.328, 7.123, 8.802], [6.553, 6.931, 11.634], [8.386, 9.941, 12.25], [2.589, 3.985, 10.519], [0.644, 3.569, 8.71], [4.739, 2.2, 7.555], [10.146, 8.079, 6.428], [4.772, 8.794, 6.817], [8.157, 7.164, 11.497], [6.522, 4.073, 7.89], [7.016, 1.912, 6.278], [3.622, 9.763, 8.995], [6.17, 6.789, 7.937], [5.312, 10.406, 13.424], [5.922, 2.996, 6.799], [5.887, 7.631, 6.564], [7.998, 1.369, 10.193], [8.675, 8.676, 6.911], [4.022, 5.754, 11.992], [8.685, 10.321, 6.96], [0.948, 2.071, 11.006], [0.257, 4.085, 6.103], [2.465, 3.141, 6.727], [1.1, 2.859, 15.72], [2.119, 8.528, 7.246], [7.323, 1.287, 8.727], [10.026, 3.853, 7.556], [3.101, 0.407, 6.659], [5.366, 3.873, 5.539], [5.626, 5.598, 11.518], [0.922, 7.451, 7.308], [7.899, 3.545, 12.263], [6.521, 4.466, 12.244], [9.201, 5.213, 7.957], [2.562, 4.894, 11.907], [5.404, 5.226, 9.967], [3.167, 1.871, 7.407], [7.318, 8.254, 6.074], [9.672, 2.422, 23.332], [8.317, 9.426, 24.793], [3.066, 5.922, 24.802], [8.316, 5.922, 24.794], [9.684, 5.921, 23.325], [7.015, 4.169, 24.431], [9.684, 9.423, 23.324], [9.48, 5.873, 21.153], [9.068, 9.263, 21.01], [9.388, 2.615, 21.214], [1.77, 7.672, 24.432], [7.021, 7.672, 24.424], [3.476, 4.104, 18.772], [8.258, 0.686, 22.842], [5.867, 2.424, 24.86], [2.987, 3.176, 14.999], [10.454, 4.127, 20.11], [3.008, 4.164, 22.851], [3.192, 0.651, 19.559], [1.762, 0.674, 24.439], [1.533, 2.791, 20.624], [6.022, 6.638, 17.674], [6.865, 2.094, 20.782], [5.743, 7.228, 14.3], [2.572, 9.957, 15.425], [0.614, 2.422, 24.862], [5.537, 4.17, 23.047], [7.02, 1.015, 17.636], [7.523, 3.961, 20.93], [4.432, 5.922, 23.33], [0.288, 4.17, 23.049], [5.876, 5.927, 24.852], [6.379, 0.326, 15.919], [6.765, 5.842, 20.782], [3.02, 7.674, 22.848], [5.536, 0.676, 23.048], [4.42, 2.424, 23.339], [2.693, 7.561, 18.896], [5.192, 0.896, 20.236], [8.504, 4.152, 19.28], [5.877, 9.421, 24.854], [8.36, 7.545, 18.745], [5.547, 7.674, 23.036], [4.553, 9.438, 21.153], [7.015, 0.675, 24.431], [6.848, 10.397, 19.509], [4.431, 9.424, 23.332], [1.892, 0.666, 21.008], [3.058, 2.425, 24.82], [3.332, 7.874, 20.716], [8.259, 4.163, 22.843], [3.106, 4.19, 20.702], [0.625, 5.926, 24.856], [1.202, 10.076, 16.95], [3.066, 9.425, 24.804], [4.267, 2.487, 21.244], [0.288, 0.676, 23.048], [3.007, 0.686, 22.853], [8.114, 7.262, 20.72], [7.589, 8.469, 16.368], [1.763, 4.169, 24.438], [8.308, 2.424, 24.811], [0.254, 0.561, 19.93], [0.299, 7.673, 23.039], [7.795, 2.64, 13.566], [8.272, 7.674, 22.838], [8.621, 0.726, 20.383], [6.17, 9.038, 14.843], [1.748, 9.124, 20.964], [0.624, 9.42, 24.855], [1.505, 5.419, 20.23], [1.663, 8.268, 14.702], [2.523, 4.243, 13.348], [3.265, 1.363, 15.984], [7.971, 9.452, 13.704], [0.428, 8.733, 18.863], [9.469, 3.916, 16.178], [8.852, 1.133, 18.416], [1.966, 5.7, 17.98], [6.078, 2.011, 14.63], [0.475, 3.998, 18.195], [3.53, 6.724, 14.63], [4.044, 5.975, 21.206], [1.765, 1.826, 17.858], [5.561, 4.33, 17.544], [7.318, 2.736, 16.58], [2.95, 4.998, 16.188], [4.209, 8.91, 15.659], [1.127, 5.733, 11.902], [5.419, 1.867, 18.469], [9.915, 7.767, 15.243], [0.456, 6.972, 17.217]]}, "structure_after_r2SCAN": {"cell_angstrom": [10.5, 10.5, 30.0], "elements": "O Si O O O O Si O O O Si O O O Si O O Si O Si O Si O O O Si O Si Si O Si Si O O O O Si O O O O O Si O O O O O Si Si Si Si O O O O O O O O Si O O Si Si Si O O Si O Si O Hf O O O Hf Hf Hf O O O Hf Hf O O O Hf Hf O O Hf O O O O Hf O O Hf Hf Hf O O O O O O Hf O Hf O O O O O Hf O Hf Hf O Hf O Hf O O O O O O Hf O Hf O O O O O Hf Hf O O O O O O O Ac Ac O Lu Lu O Ac O Ac Ac O O O O O Ac O", "tags": "10101111011001011011101010001011110111000010000100101010010000010110110022222221112212211212111112211222112221112121212121212121221122121211121111111111111111111111", "positions_angstrom": [[4.13, 2.154, 13.372], [9.276, 6.598, 8.855], [1.368, 10.18, 10.374], [2.996, 5.014, 5.138], [7.826, 2.878, 10.74], [8.528, 8.695, 11.183], [10.189, 5.453, 12.827], [9.923, 0.112, 12.29], [1.563, 6.036, 6.869], [8.665, 6.218, 10.268], [0.173, 0.63, 10.971], [9.256, 2.443, 7.423], [2.486, 1.594, 8.863], [7.419, 0.433, 11.389], [8.118, 1.306, 7.312], [9.519, 0.898, 9.871], [4.917, 3.623, 15.348], [5.619, 5.34, 8.409], [3.783, 0.686, 11.188], [2.854, 0.192, 10.027], [-0.058, 5.4, 14.394], [3.418, 9.474, 7.392], [8.206, 5.932, 16.535], [8.483, 7.932, 8.337], [2.563, 0.007, 13.414], [4.455, 5.193, 5.841], [5.246, 6.572, 5.479], [1.819, 4.564, 6.206], [3.939, 0.635, 12.881], [4.248, 5.209, 7.499], [7.405, 7.096, 17.364], [1.592, 2.948, 9.836], [9.13, 6.746, 12.713], [9.299, 4.242, 12.243], [0.328, 7.123, 8.802], [6.525, 6.999, 11.533], [8.389, 9.931, 12.247], [2.588, 4.004, 10.51], [0.644, 3.569, 8.71], [4.739, 2.2, 7.555], [10.146, 8.079, 6.428], [4.772, 8.794, 6.817], [8.142, 7.174, 11.482], [6.522, 4.073, 7.89], [7.016, 1.912, 6.278], [3.622, 9.763, 8.995], [6.17, 6.789, 7.937], [5.278, 10.375, 13.388], [5.922, 2.996, 6.799], [5.887, 7.631, 6.564], [7.973, 1.377, 10.205], [8.675, 8.676, 6.911], [3.974, 5.817, 11.939], [8.685, 10.321, 6.96], [0.958, 2.083, 11.022], [0.257, 4.085, 6.103], [2.465, 3.141, 6.727], [1.073, 2.8, 15.71], [2.119, 8.528, 7.246], [7.323, 1.287, 8.727], [10.026, 3.853, 7.556], [3.101, 0.407, 6.659], [5.366, 3.873, 5.539], [5.59, 5.664, 11.513], [0.922, 7.451, 7.308], [7.815, 3.551, 12.238], [6.489, 4.54, 12.236], [9.201, 5.213, 7.957], [2.533, 4.921, 11.906], [5.386, 5.237, 9.957], [3.167, 1.871, 7.407], [7.318, 8.254, 6.074], [9.579, 2.336, 23.369], [8.224, 9.34, 24.829], [2.973, 5.836, 24.839], [8.224, 5.835, 24.831], [9.592, 5.835, 23.362], [6.922, 4.083, 24.468], [9.592, 9.337, 23.36], [9.389, 5.77, 21.189], [8.979, 9.186, 21.044], [9.304, 2.534, 21.246], [1.677, 7.586, 24.469], [6.929, 7.586, 24.46], [3.445, 4.014, 18.833], [8.165, 0.6, 22.879], [5.774, 2.338, 24.897], [2.936, 3.117, 14.988], [10.409, 4.024, 20.149], [2.916, 4.078, 22.888], [3.107, 0.546, 19.618], [1.669, 0.588, 24.476], [1.468, 2.696, 20.696], [5.912, 6.633, 17.694], [6.788, 2.037, 20.775], [5.755, 7.207, 14.165], [2.525, 9.867, 15.365], [0.522, 2.336, 24.898], [5.444, 4.084, 23.084], [6.94, 0.929, 17.633], [7.485, 3.884, 20.939], [4.34, 5.836, 23.366], [0.196, 4.084, 23.086], [5.784, 5.841, 24.889], [6.348, 0.264, 15.894], [6.705, 5.755, 20.819], [2.928, 7.588, 22.885], [5.443, 0.59, 23.084], [4.327, 2.337, 23.376], [2.632, 7.469, 18.93], [5.11, 0.826, 20.232], [8.463, 4.067, 19.28], [5.785, 9.335, 24.89], [8.263, 7.479, 18.769], [5.454, 7.588, 23.072], [4.484, 9.342, 21.192], [6.922, 0.589, 24.468], [6.769, 10.321, 19.535], [4.339, 9.338, 23.368], [1.791, 0.571, 21.051], [2.965, 2.339, 24.857], [3.251, 7.793, 20.75], [8.166, 4.077, 22.88], [3.037, 4.099, 20.746], [0.532, 5.84, 24.893], [1.176, 9.983, 16.893], [2.973, 9.339, 24.84], [4.199, 2.403, 21.288], [0.196, 0.59, 23.085], [2.914, 0.6, 22.89], [8.039, 7.184, 20.746], [7.518, 8.411, 16.37], [1.671, 4.083, 24.475], [8.216, 2.338, 24.848], [0.178, 0.479, 19.944], [0.206, 7.587, 23.076], [7.697, 2.596, 13.494], [8.179, 7.588, 22.875], [8.551, 0.639, 20.37], [6.133, 8.991, 14.817], [1.672, 9.032, 21.005], [0.532, 9.333, 24.892], [1.434, 5.324, 20.281], [1.66, 8.164, 14.672], [2.537, 4.266, 13.337], [3.25, 1.283, 15.906], [7.951, 9.428, 13.682], [0.368, 8.655, 18.847], [9.434, 3.87, 16.31], [8.774, 1.036, 18.41], [1.933, 5.588, 18.025], [6.027, 1.976, 14.638], [0.466, 3.87, 18.253], [3.562, 6.62, 14.698], [3.96, 5.891, 21.259], [1.775, 1.734, 17.856], [5.517, 4.281, 17.535], [7.234, 2.649, 16.58], [2.918, 4.876, 16.247], [4.197, 8.868, 15.612], [1.058, 5.681, 11.879], [5.311, 1.756, 18.455], [9.872, 7.682, 15.272], [0.397, 6.81, 17.236]]}, "run_times": ["melt and quench of 2 cells with the learned potential PET-MAD, 64 runs (164 atoms): 3,224 to 7,169 s each on 4 vCPUs (AMD EPYC, Intel Xeon).", "r²SCAN relaxation, 128 runs (164 atoms): 343 to 2,541 s each on 16 vCPUs (AMD EPYC, Intel Xeon).", "HSE06 single point, 4 runs (164 atoms): 760 to 2,092 s each on 16 vCPUs (AMD EPYC, Intel Xeon)."]}